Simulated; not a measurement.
{"formula": "Cu2ZnSiS4", "space_group": "Pc", "property": "barrier to an ion's migration", "of": {"ion": "Cu", "charge": 1, "mechanism": "interstitial", "path": "the easiest that leads in all three directions"}, "method": {"name": "r²SCAN in a supercell, on paths from nudged elastic bands in the learned potential PET-MAD", "program": "The DFT code, with UPET 0.3.1 and ASE 3.30 for the paths", "known_error": "For insulators' own interstitials we have compared only four barriers with measurements, and plain r²SCAN was 0.2 to 0.4 eV too low for F in three fluorites, and 0.06 for Ag in AgBr."}, "notes": ["The barrier is the least energy, above the lowest form of one isolated interstitial, at which the hops that were found join into one network in three directions. The energy to make the interstitial, its binding to other defects, and zero-point motion are left out.", "The supercell has 64 atoms and repeats every 11.5 Å, with the crystal's lattice held. The interstitial is made by adding Cu⁺, against a uniform background charge, so no polaron goes with it.", "The potential's own figures, the hops' lengths and the size corrections come from structures that the learned potential PET-MAD relaxed and DFT didn't. The potential was trained on r²SCAN, and has no notion of charge.", "Each energy has its own size correction, for the strain between the defect and its periodic copies, which the potential finds in a cell of 256 atoms.", "The limiting hop is that of DFT's path, and needn't be the one that sets the potential's own barrier.", "An element's sites are numbered in the order in which the structure lists them.", "The search follows a limited number of forms and hops, and can miss a lower path.", "Fixed settings of the search for hops, unless a run says otherwise: BFGS relaxes the defect's forms to 0.015 eV/Å or for 150 steps, whichever comes first. Each hop is first relaxed halfway along, in up to 5 of the roomiest ways past the atoms in between. Only hops that may bear on a barrier, and a few more, get a band, by one of those ways. Another way gets one only if its middle lies below that band's top, so a lower way can be missed. A band starts with 5 to 9 images between its ends, and has springs of 1 eV/Å² and the improved tangent. FIRE moves it to 0.3 eV/Å or for 25 steps, and then, with its top image climbing and looser limits for the others, to 0.04 eV/Å or for 80 steps. A band that passes a resting place is split there. A top image that hasn't settled is then moved on its own, by BFGS. A hop is given up if its ends relax to other places, if over 0.12 eV/Å is left on its top image, or if an atom jumps over 2.2 Å between images. In a larger cell BFGS relaxes each form and saddle to 0.01 eV/Å or for 110 steps, with a saddle kept from moving along its unstable mode, or along its band if none is found. It counts as lost there if its fastest atom's distance to one of its 4 nearest neighbours changes by over 0.3 Å. Any band still running 120 minutes into the search is stopped, and so is any relaxation at 180 minutes.", "Fixed settings of the denser bands in PET-MAD: up to 12 hops that still have no saddle, and may decide the easiest path or the barrier that was asked for, get such bands from two starts, and keep the lower. Those have 7 to 35 images between their ends, whatever number the run has set, and springs of 5 eV/Å². FIRE moves them whole for up to 250 steps, and only then do their top images climb, by BFGS. They are given up 220 minutes into the search, and in this potential the search's other two limits on time are 180 minutes longer than usual.", "Fixed settings of DFT's correction of a hop: it takes up to 10 quasi-Newton steps, which start from the potential's force constants and move no atom over 0.2 Å. They end once the next is predicted to change the energy by under 0.02 eV, or 0.06 after the last that is allowed, and that change is added. A saddle whose first forces reach 0.15 eV/Å (rms) is also tested by a step off it, if any step is left.", "The remaining notes are on the crystal's structure and ground state.", "r²SCAN puts Cu's and Ag's filled d levels too high, so such a compound's gap is typically 0.6 to 1.1 eV too narrow, and can close."], "structure": {"cell": {"a": 6.112, "b": 6.368, "c": 9.575, "beta": 129.64}, "sites": [["Cu", "2a", 0, 0.1542, 0], ["Cu", "2a", 0.2458, 0.329, 0.7508], ["Zn", "2a", 0.747, 0.3254, 0.2467], ["Si", "2a", 0.5033, 0.1732, 0.499], ["S", "2a", 0.1566, 0.175, 0.5034], ["S", "2a", 0.3762, 0.3297, 0.2586], ["S", "2a", 0.6209, 0.1424, 0.9947], ["S", "2a", 0.8625, 0.3263, 0.7397]], "relaxed_in": "r²SCAN", "starting_structure": "a calculated one from the Materials Project"}, "values": {"barrier_in_all_three_directions_eV": 0.21, "hops_calculated_in_DFT": [{"between": "form B and form D", "atoms_move_by_Å": [2.17, 2.09], "saddle_above_the_lowest_form_eV": 0.17}, {"between": "form B and form D", "atoms_move_by_Å": [4.34, 2.09], "saddle_above_the_lowest_form_eV": 0.19}, {"between": "form D and form A", "atoms_move_by_Å": [3.05, 1.81], "saddle_above_the_lowest_form_eV": 0.21}, {"between": "form C and form A", "atoms_move_in_step": false, "atoms_move_by_Å": [3.74, 2.13, 0.92], "saddle_above_the_lowest_form_eV": 0.21}, {"between": "form C and form D", "atoms_move_by_Å": [2.84, 0.92], "saddle_above_the_lowest_form_eV": 0.22}, {"between": "form A and form A", "atoms_move_by_Å": [3.05, 2.13], "saddle_above_the_lowest_form_eV": 0.25}, {"between": "form D and form A", "length_Å": 2.59, "saddle_above_the_lowest_form_eV": 0.25}], "energy_above_the_lowest_form_eV": {"form B": 0.0, "form C": 0.01, "form D": 0.05, "form A": 0.06}, "neighbours_of_the_ion_that_moves_farthest": {"at_the_limiting_saddle": "3 S at 2.25 to 2.47 Å and 1 Si at 2.60 Å", "nearest_other_atom_there": "Cu at 2.35 Å", "nearest_S_there_had_they_not_moved": "2.13 to 2.55 Å"}, "size_correction_in_the_barrier_eV": 0.0, "by_the_learned_potential_alone": {"barrier_in_all_three_directions_eV": 0.29, "energies_along_the_limiting_hop_without_size_correction_eV": [0.01, 0.04, 0.02, 0.03, 0.21, 0.24, 0.21, 0.07, 0.01, 0.01, 0.03], "limiting_hop_bows_by_Å": 0.7}}, "ground_state": {"method": "r²SCAN", "program": "dft", "energy_above_hull_meV_per_atom": 0, "magnetic_order": "none"}, "notes_on_the_results": {"notes": ["As the potential relaxes it, without DFT, the interstitial can rest in several forms. Form A is at (0.97, 0.03, 0.78), with 3 S at 2.21 to 2.43 Å, 1 Zn at 2.66 Å, 2 Si at 2.72 to 2.93 Å and 2 Cu at 2.53 to 2.66 Å. Form B, which is 0.01 eV lower, is at (0.17, 0.13, 0.89), with 3 S at 2.18 to 2.33 Å, 1 Si at 2.62 Å and 2 Cu at 2.46 to 2.50 Å. Form C, which is 0.01 eV lower, is a pair of Cu atoms 2.43 Å apart, in place of one on a site of Cu1. Form D, which is 0.04 eV higher, is at (0.64, 0.24, 0.81), with 2 S at 2.16 Å, 1 more S at 2.60 Å, 1 Si at 2.74 Å and 2 Cu at 2.46 Å.", "For the lowest interstitial, 1 of the other forms and 2 of the other saddles, DFT's energy is that of a structure which the potential relaxed and DFT didn't, since DFT's forces on it were already small. The path also needs 2 other kinds of hop, with lower saddles, which this calculation left to the potential.", "On the potential's interstitial and saddle, r²SCAN found forces of 0.05 eV/Å (rms). Relaxing the saddle in r²SCAN moved atoms by up to 0.15 Å. That took 1 step for the saddle.", "Of 40 candidate hops, the potential has a finished band for 35. With no correction for the cell's size, it has the limiting hop's top at 0.24 eV. The lowest hops that this calculation left to the potential are one from form B to form A, of 1.21 Å, with its top at 0.04 eV; one from form C to form A, in which 2 atoms move, but not in step, by 1.20 and 0.92 Å, at 0.04 eV; one from form C to form A, in which 2 atoms move together, by 2.22 and 1.79 Å, at 0.26 eV. Those with no finished band include one from form B to form C, of 0.92 Å, whose roughly relaxed middle lies at 0.03 eV.", "The easiest path, which crosses the crystal along [201], takes 0.19 eV, by a calculation that rests partly on structures which only the potential relaxed. The search sought no hop to a further resting place, which the potential alone puts 0.11 eV above the lowest form in the cell of 64 atoms. That is below the potential's own top for the 0.19 eV hop, so a path by way of it might be lower.", "In the supercell the potential has 0.23 eV for the saddle that limits its own easiest path, and on the same structures, with no atom moved, a second potential, PET-OMat, has 0.19 eV."]}, "run_times": {"this_property": ["The learned potential PET-MAD, relaxations and nudged elastic bands for an interstitial's hops, then single points of the smaller cell in PET-OMat (65 atoms, at least 35 paths, minima and saddles relaxed again with 257 atoms): 3.7 h on 16 vCPUs (AMD EPYC).", "The learned potential PET-MAD, finite-difference Hessian to precondition DFT's steps, 11 runs (65 atoms): 37 to 60 s each on 4 vCPUs, summing to 9.6 min.", "r²SCAN single point, 18 runs (65 atoms, 1 k-point, charged cell): 26 to 40 s each on 4 vCPUs (Intel Xeon), summing to 9.8 min.", "Together these used 60 vCPU-hours."]}}